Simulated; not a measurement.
{"formula": "Pt2Bi", "space_group": "C2/m", "property": "optical response and colour of a metal", "method": {"name": "r²SCAN", "program": "dft", "known_error": "In our tests on 21 metals, its reflectance near 633 nm missed the measured one by 4 percentage points in the median, but by 19 to 28 in copper, TiN and AuAl₂, and in an earlier test by 38 in VN."}, "notes": ["The spectrum is that of independent particles, without local fields or spin–orbit coupling. The free electrons' damping isn't calculated, but taken as 0.1 eV. The transitions between bands are smeared by 0.1 eV, and their lifetimes, which would smooth peaks and dips, are left out.", "A reflectance is a flat surface's at normal incidence, and the colour is that of its mirror reflection in daylight. They and ε are means over polarisations. The film is free-standing and has that mean ε, and the sunlight is AM1.5G. The sphere is far smaller than the wavelength, and a value for a range is a mean over photon energy.", "Local fields would change ε most for light polarised perpendicular to its layers.", "The lowest plasmon is taken as the first energy at which ε₁ rises through zero with an ε₂ under 2, or under 5 if that zero is sharp. The strongest peak of energy loss can lie far higher. Over 8 eV ε₁ often grazes zero, so the plasmon can be many eV wide, and another zero could have counted. Its energy hasn't been tested against measurement."], "structure": {"cell": {"a": 8.314, "b": 4.164, "c": 7.547, "beta": 105.67}, "sites": [["Pt", "4i", 0.0838, 0, 0.1941], ["Pt", "4i", 0.3645, 0, 0.0639], ["Bi", "4i", 0.1972, 0, 0.6718]], "relaxed_in": "r²SCAN", "starting_structure": "a calculated one from the Alexandria database"}, "values": {"unscreened_plasma_energy_of_free_electrons_eV": 4.92, "least_unscreened_plasma_energy_over_polarisations_eV": 4.22, "polarisation_of_plasmon_and_onset": "in the direction in which the crystal conducts best", "lowest_plasmon_eV": 11.69, "interband_onset_eV": null, "reflectance_percent": {"450 nm": 55, "550 nm": 62, "633 nm": 63, "650 nm": 64}, "permittivity_at_633_nm": {"ε1": -8.5, "ε2": 24}, "interband_ε2": {"0.5 eV": 82, "0.75 eV": 49, "1 eV": 38, "1.25 eV": 32, "1.5 eV": 30, "2 eV": 23, "3 eV": 11, "5 eV": 7.5}, "plasmonic_quality_−ε1/ε2_at_633_nm": 0.36, "colour_CIELAB": {"L*": 83, "a*": -2, "b*": 6, "C*": 6}, "sunlight_absorbed_by_an_opaque_piece_percent": 35, "daylight_through_a_10_nm_film_percent": 22, "width_of_hyperbolic_range_eV": 0.0, "absorption_of_a_small_sphere_in_water_um2_per_um3": {"400 to 700 nm": 17, "700 to 1350 nm": 4.4}, "mean_interband_ε2_from_800_to_2500_nm": 42}, "ground_state": {"method": "r²SCAN", "program": "dft", "energy_above_hull_meV_per_atom": 60, "magnetic_order": "none"}, "notes_on_the_results": {"notes": ["The free electrons' plasma energy is 4.92 eV (5.4 at 4° from a, 5.0 along b and 4.2 nearly perpendicular to the ab plane). The plasmon is given for light polarised in the direction in which the crystal conducts best. With the transitions between bands, the lowest plasmon lies at 11.69 eV, where that polarisation's ε₁ rises through zero and ε₂, with the free electrons' part, is 1.8.", "For light polarised in the direction in which the crystal conducts best, the ε₂ of the transitions between bands is already over 1 at 0.3 eV, the lowest energy that is looked at, so no onset is given. A clear window, in which it stays under 1 just above the plasmon, is looked for only where the plasmon lies under 5 eV.", "At 633 nm, by axis, ε is −12 + 26i at 3° from a, −11 + 25i along b and −2.4 + 21i nearly perpendicular to the ab plane. Depending on the polarisation, the reflectance runs from 57 to 67%, a contrast of 11 points by the unrounded values.", "The absorption of a small sphere of it in water has no strong, clear peak between 0.5 and 5 eV, but rises to 63 μm² per μm³ by 5 eV. The sphere's plasmon needs ε₁ near −3.5 and a small ε₂."]}, "run_times": {"this_property": ["r²SCAN single point with independent-particle optics (6 atoms, 576 k-points, 144-point k-mesh for the optics, 110 bands, k·p interpolation between the k-points): 85 s on 4 vCPUs (AMD EPYC)."]}}